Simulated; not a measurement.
{"formula": "Ca3FeScSi3O12", "space_group": "Ia-3", "property": "effective masses", "method": {"name": "r²SCAN+U without spin–orbit coupling or phonons, as the bare bands' conductivity masses, averaged over each edge's carriers at 300 K", "program": "The DFT code and BoltzTraP2 26.3.1"}, "notes": ["The distance to the next band is the least at one k-point, among the states within 0.1 eV of the edge.", "The moments are held in their order, which a real crystal may have lost at 300 K. Another order, even of nearly the same energy, can halve or double a heavy mass.", "Values are capped at 50 mₑ. A heavier mass is only rough, and the interpolation's noise can make it far too light.", "These masses can depend strongly on the U, and with the same U two codes differed by a quarter in one of our tests. Real carriers in such a crystal may hop as small polarons, which are left out.", "The remaining notes are on the crystal's structure and ground state.", "In our tests on oxides, the gap in r²SCAN with a U missed measured ones by 0.5 eV on average, and was about as often too wide as too narrow.", "r²SCAN+U can choose the wrong magnetic order, or give one to a crystal that really has none."], "caution": "Some of these results are doubtful; see the notes after them.", "structure": {"cell": {"a": 12.156}, "sites": [["Ca", "24d", 0.1251, 0, 0.25], ["Fe", "8a", 0, 0, 0], ["Sc", "8b", 0.25, 0.25, 0.25], ["Si", "24d", 0.3767, 0, 0.25], ["O", "48e", 0.0383, 0.0485, 0.656], ["O", "48e", 0.0916, 0.1991, 0.2914]], "relaxed_in": "r²SCAN+U (U = 2.5 eV on Fe)", "starting_structure": "a calculated one from the Materials Project"}, "values": {"electron_mass_mₑ": "over 50", "electron_density_of_states_mass_mₑ": 31, "effective_density_of_conduction_states_at_300_K_per_cm3": 4.2e+21, "distance_to_the_next_conduction_band_of_its_spin_eV": 0.0, "hole_mass_mₑ": 35, "hole_density_of_states_mass_mₑ": 19, "effective_density_of_valence_states_at_300_K_per_cm3": 2.1e+21, "distance_to_the_next_valence_band_of_its_spin_eV": 0.0}, "ground_state": {"method": "r²SCAN+U", "program": "dft", "energy_above_hull_meV_per_atom": 2, "magnetic_order": "antiferromagnetic"}, "notes_on_the_results": {"notes": ["Electrons: 7700 mₑ in all directions. Their density-of-states mass, with all bands and valleys, is 30.6 mₑ. Four bands of one spin meet at the edge, to within 5 meV.", "Four bands of one spin meet at the valence top, to within 5 meV.", "The magnetic cell is twice as large as the crystal's primitive cell. That folds the bands, so the next band can be the same one, brought from another wavevector.", "A check of the slopes at some points suggests that the interpolation makes the electrons about 9% too light."], "on_the_method": {"known_error": "We have no test on magnets or on bands as narrow as its electrons' and holes', whose masses depend strongly on the functional and the U, and whose real carriers often hop as small polarons."}}, "run_times": {"this_property": ["r²SCAN+U single point with band energies, 10 runs (160 atoms, 32 k-points, spin-polarised): from 3.8 min (bands at 6 k-points) to 23 min (bands at 80 k-points) on 16 vCPUs, summing to 2.3 h.", "BoltzTraP2, band interpolation and Boltzmann transport (160 atoms, 76 bands, 22 irreducible k-points): 5 s on 4 vCPUs (Intel Xeon).", "Together these used 37 vCPU-hours."]}}